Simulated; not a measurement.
{"title": "A matched pair for the selective deposition of Ru: Ru(tmm)(CO)₃, with BuSH as the inhibitor, on Rh(111) and on SiO₂", "precursor": "Ru(tmm)(CO)₃ [tricarbonyl(trimethylenemethane)ruthenium]", "inhibitor": "BuSH [butanethiol]", "series": ["Selective deposition: Ru(tmm)(CO)₃ [tricarbonyl(trimethylenemethane)ruthenium], after BuSH [butanethiol], on two surfaces. The first is each member in turn, and the second is amorphous SiO₂ with 4.1 OH per nm²"], "method": "Plane-wave PAW DFT, on periodic slabs. Learned potentials quenched any glass and proposed the poses and paths, and r²SCAN+rVV10 refined the lowest, so it gives the structures, bond lengths and charges. The other functionals' energies are single points on those structures, with hybrids only where the slab has a gap. A lower pose or path may exist, and only a few sorts of first reaction were searched. On a layer those were up to three sorts at what is left of the surface, and one attack on the inhibitor.", "known_errors": "Such calculations failed our test of whether they predict a measured selectivity. A kinetic rule, which we fixed beforehand, turned their energies into a call of growth on one surface, on the other, or with no selectivity. It was right for 22 of 50 published cases (44%), where always saying “no selectivity” is right for 25. Of the 25 selective cases it got 6 and had 3 backwards, and it called 9 of the other 25 selective. Where all the functionals agreed it was right for 19 of 38. On 24 further cases it got 11, as does that same guess. This tests the slabs, the energies and that rule together, and says nothing of any one energy's accuracy. The simpler comparisons of rates that are given here weren't tested themselves, and neither they nor the methods' agreement should be read as a forecast of whether or where a film grows. Each surface is one small, ideal patch, which is taken to stay as it is. A rate is that of the most reactive site that was found, however scarce, so a face with few such sites can seem as reactive as one with many. Steps, grain boundaries, dirt, later reactions, the precursor's decomposition in the gas and the growth of nuclei are left out, so a ratio of first steps' rates isn't a film's selectivity. This method's transition states missed our check against measurements: r²SCAN+rVV10 put 18 of 19, mostly of small molecules on silicon and metals, lower against the gas than experiments do, and was off by 0.38 eV on average (76% of their mean size, or 3.7 decades in a rate at 250 °C), and rev-vdW-DF2 by 0.30 eV (59%). A second check judged r²SCAN+rVV10's mean errors by pass marks that we fixed beforehand. Its measurements are mostly of small molecules, and its desorptions mostly of weakly bound ones, near 200 K. The 55 free-energy barriers to desorption from metals were 22% off, mostly too high, which passes, but is no better than guessing one value for all (rev-vdW-DF2 was 30% off, mostly too low, and misses). Without Au and Ag r²SCAN+rVV10's error is 32%, which would miss. The 31 on bare oxides and graphite were 18% off, which passes (rev-vdW-DF2 was 29% off, and misses). The 20 prefactors of desorption were 1.5 decades off, mostly too high, which only just passes, but is no better than guessing one value for all. The 16 free-energy barriers to a first reaction on metals were 26% off, mostly too low, which misses (rev-vdW-DF2 was 26% off, mostly too low, and misses). The 14 free-energy barriers to a layer's decomposition on metals were 51% off, mostly too high, which misses, and is no better than guessing one value for all (rev-vdW-DF2 was 50% off, and misses). The worst was four times too high, in a perfect layer that left its fragments no free site, and 3 more layers gave no value. The 10 chances that a precursor reacts at a collision were 4.2 decades off, too high in 8, which misses, and is no better than guessing one value for all (rev-vdW-DF2 was 4.0 decades off, too high in 8, and misses). About half of those references are our estimates from the dose that saturates a face, whereas the calculation is for its best site. The 12 chances that H₂ or CH₄ reacts at a collision with a metal were 1.6 decades off, too high in 12, which passes (rev-vdW-DF2 was 1.0 decades off, too high in 10, and passes). The 43 full layers' densities were 27% off, which misses. On metals the outcome was right for 42 of 43 molecules that react on heating, and 18 of 27 that leave whole, which misses. Another 5 of its slowest cases hadn't ended. No rate was checked for a precursor of Mo, Ru or Hf, on a native oxide, or for any precursor on a layer. The SiO₂ slab isn't in its lowest form. The values here count from the slab as it was prepared, unless they say otherwise.", "definitions": "Energies are electronic ones, in eV, with no zero-point term. A binding energy, a top and a reaction energy count from the surface and the molecule apart, and are negative where they lie lower. A reaction's top is its highest saddle, or what stands in for one, and its products may lie higher still. Its barrier is that top above the whole molecule's bound state, as it's given. No barrier was searched between that state and the gas or a path's start, so the desorption barrier is taken as the binding's size. A reaction's values are those of the site where its path was followed, and its product may lie lower at another. A table of the fastest reaction's rates takes each method's own fastest at each temperature. But on a layer each reaction's way in from the gas was followed too, and gives the top where it's the harder step. A layer's loss counts from the intact layer, with any co-reactant apart. It's that of one of the better-held molecules, so a weaker one may go sooner, and the last ones later. A method that has no value for it is given r²SCAN+rVV10's in the fates. Those and the uptakes are a freshly dosed layer's, before any co-reactant. A star marks what is bound to the surface, and ·H a molecule or ligand that has taken up a hydrogen.", "rates": {"about": "Rates are by transition-state theory, from each named method's energies on r²SCAN+rVV10's structures, with a value for each temperature. The spread is the range of the methods' logarithms. rev-vdW-DF2 and optB88-vdW are close kin, so their agreement shows little. Gases are ideal, with their translation, rigid rotation, symmetry number and spin. Calculated vibrations are r²SCAN+rVV10's harmonic ones, of the whole molecule and of the surface's light atoms that it engages. A small imaginary one counts as real, and any under 50 cm⁻¹ is raised to that. Estimated vibrations come from a rule of ours, which turns a gas's rigid motions into soft vibrations and is fitted to calculated ones, so their prefactors are only typical ones. On 919 calculated states, most of them outside that fit, it misses the free energy's thermal part by 12% on average (about 13-fold in a rate at 280 °C), and by far more with bulky ligands, so it's shifted to match a like calculated state where there is one. For a bulky precursor that is bonded or reacting on an insulator's layer, that shift instead comes from fits of ours to how tightly its structure is held, made on about 4,000 calculated states. With each face left out in turn, they miss those states' thermal part by 5% on average (about threefold in a rate at 250 °C). They're less sure in the most crowded states, and at a top that is no saddle. On a conductor's layer the same fits are used, and are less sure, since they were made on insulators. They're corrected there by half of their mean miss on the clean face, for that precursor or else for others. Every site is taken to cover 0.2 nm², to match the calculated one, to ignore its neighbours and to trap each molecule that strikes it while it's empty. Desorption follows from that by detailed balance. “At once” marks a constant over kT/h, about 10¹³ s⁻¹, where this theory fails and no spread is given. A reaction's rate is how fast an unreacted site is converted for good, if that were its only reaction. A product can fall back until its by-product leaves, or until a further step uses it up, which is assumed to take a second. Only the time that a site spends unreacted is counted, so a rate can exceed that step's. A layer's group that leaves as a molecule counts as lost only once it's in the gas. An H atom that splits off an arriving molecule on a metal is assumed not to return. The rate includes the wait for a molecule, so it can't exceed the collisions, and methods that all reach that limit may still differ on the barrier. Tunnelling, other conformers and a weakly bound molecule's free gliding are left out, so the spread isn't the whole error. These are single steps on an ideal face, and not rates of growth.", "celsius": [150, 250, 350], "pressures_Pa": {"precursor": 10, "inhibitor": 100}}, "surfaces": {"Rh(111)": {"is": "bare Rh(111)", "note": "In r²SCAN+rVV10 this slab is slightly lower with weak magnetic moments, which are probably an artefact of the functional.", "work_function_eV": {"r²SCAN+rVV10": 5.22}}, "SiO₂": {"is": "amorphous SiO₂ with 4.1 OH per nm²", "note": "This is one patch of 1.5 nm² of one glass, whose sites differ from each other and from other patches'. It has strained small rings, and hollows about 5 Å deep.", "its_form_here": "These are the values of another form of the surface, 0.02 eV below the prepared one in r²SCAN+rVV10, to which it relaxed once a molecule was taken off.", "slab's_band_edges_from_the_vacuum_eV": {"r²SCAN+rVV10": {"highest_filled": -7.92, "lowest_empty": -1.73}, "HSE06-D3(BJ)": {"highest_filled": -8.86, "lowest_empty": -1.55}}}}, "precursor_on_the_clean_surfaces": {"Rh(111)": {"cell": "0.99 nm², 64 atoms before the gas, 3×3 k-points and 540 eV", "doubts": ["Some of these results are doubtful; see the notes after them."], "whole_molecule": {"held_by": "3 bonds between its C and the face's Rh and 3 bonds between its Ru and the face's Rh", "shortest_distances_Å": {"its C to the face's Rh": 1.91, "its Ru to the face's Rh": 2.75}, "its_most_stretched_bond": "Ru–C, by 11%", "bader_charge_of_the_bound_molecule_e": -0.37, "binding_energy_eV": {"r²SCAN+rVV10": -3.42, "rev-vdW-DF2": -2.85, "optB88-vdW": -2.8, "spread": "0.62 eV (18%)"}, "vibrations": "calculated", "desorption": {"log10_prefactor_per_second_at_250_C": 19.3, "log10_rate_constant_per_second": {"r²SCAN+rVV10": [-20.4, -12.8, -7.7], "rev-vdW-DF2": [-13.7, -7.4, -3.1], "optB88-vdW": [-13.1, -6.9, -2.7], "spread": [7.3, 5.9, 5.0]}}}, "fastest_reaction_by_r²SCAN+rVV10_at_250_C": {"equation": "Ru(tmm)(CO)₃ → C₇H₅O₃Ru* + H*, by C–H scission", "doubts": ["Some of these results are doubtful; see the notes after them."], "sort": "scission of one of its C–H bonds", "lengths_at_its_top_Å": {"C–H, parting": 1.59}, "bader_charge_of_the_gas's_atoms_at_its_end_e": -0.76, "reaction_energy_eV": {"r²SCAN+rVV10": -4.17, "rev-vdW-DF2": -3.52, "optB88-vdW": -3.31, "spread": "0.86 eV (21%)"}, "vibrations": "calculated", "notes_on_the_results": {"doubts": ["In its product's settled form a further bond (Ru–C) is 40% longer than in the gas, and so has all but parted.", "Its reaction energy is that of a lower form of the product, to which no way was calculated."]}}, "other_reactions": [{"equation": "Ru(tmm)(CO)₃ → Ru(tmm)(CO)₂* + CO*", "notes_on_the_results": {"doubts": ["No path was found."]}}], "notes_on_the_results": {"doubts": ["One of its paths starts from a minimum at about -3.8 eV in r²SCAN+rVV10, which lies below the bound molecule but wasn't counted as whole. A molecule that settles there is held more firmly, and may face higher barriers, than is given.", "No result was reached for scission of its Ru–CO bond, which might be fast."]}}, "SiO₂": {"cell": "1.45 nm², 101 atoms before the gas, 1×1 k-points and 540 eV", "whole_molecule": {"held_by": "1 hydrogen bond between its O and the face's H", "shortest_distances_Å": {"its O to the face's H": 2.04}, "bader_charge_of_the_bound_molecule_e": 0.04, "binding_energy_eV": {"r²SCAN+rVV10": -0.86, "rev-vdW-DF2": -0.73, "optB88-vdW": -1.06, "HSE06-D3(BJ)": -0.93, "ωB97M-V": -0.89, "spread": "0.33 eV (38%)"}, "vibrations": "calculated", "desorption": {"log10_prefactor_per_second_at_250_C": 17.6, "log10_rate_constant_per_second": {"r²SCAN+rVV10": [8.8, 10.5, 11.6], "rev-vdW-DF2": [10.3, 11.7, 12.7], "optB88-vdW": [6.3, 8.5, 9.9], "HSE06-D3(BJ)": [7.9, 9.8, 11.0], "ωB97M-V": [8.4, 10.2, 11.4], "spread": [4.0, 3.2, 2.8]}}}, "fastest_reaction_by_r²SCAN+rVV10_at_250_C": {"equation": "O–H* + Ru(tmm)(CO)₃ → O–Ru(CO)₃(tmm·H)*", "doubts": ["Some of these results are doubtful; see the notes after them."], "sort": "addition of the face's O–H to its tmm ligand and its Ru", "lengths_at_its_top_Å": {"O–H, parting": 1.51, "H–C, forming": 1.3, "Ru–O, forming": 3.41}, "bader_charge_of_the_gas's_atoms_at_its_end_e": 0.73, "reaction_energy_eV": {"r²SCAN+rVV10": -1.23, "rev-vdW-DF2": -1.05, "optB88-vdW": -1.39, "HSE06-D3(BJ)": -1.19, "ωB97M-V": -1.33, "spread": "0.34 eV (28%)"}, "vibrations": "calculated", "log10_prefactor_per_second_at_250_C": 12.0, "notes_on_the_results": {"doubts": ["By r²SCAN+rVV10 at 250 °C its product mostly falls back, so its rate rests on the assumed further step, and would be higher if that is quicker.", "Its reaction energy is that of a lower form of the product, to which no way was calculated."]}}, "other_reactions": [{"equation": "Ru(tmm)(CO)₃ → Ru(tmm)(CO)₂* + CO", "doubts": ["Some of these results are doubtful; see the notes after them."], "r²SCAN+rVV10": {"reaction_energy_with_the_by_product_in_the_gas_eV": 0.93}, "notes_on_the_results": {"doubts": ["Its saddle is very loose, or another motion's."]}}]}}, "inhibitor_on_the_clean_surfaces": {"Rh(111)": {"cell": "0.99 nm², 64 atoms before the gas, 3×3 k-points and 510 eV", "whole_molecule": {"held_by": "2 bonds between its S and the face's Rh", "shortest_distances_Å": {"its S to the face's Rh": 2.24}, "bader_charge_of_the_bound_molecule_e": 0.11, "binding_energy_eV": {"r²SCAN+rVV10": -1.96, "rev-vdW-DF2": -1.65, "optB88-vdW": -1.62, "spread": "0.34 eV (17%)"}, "vibrations": "calculated", "desorption": {"log10_prefactor_per_second_at_250_C": 18.0, "log10_rate_constant_per_second": {"r²SCAN+rVV10": [-4.5, -0.1, 2.8], "rev-vdW-DF2": [-0.8, 2.8, 5.2], "optB88-vdW": [-0.4, 3.1, 5.5], "spread": [4.1, 3.2, 2.7]}}}, "fastest_reaction_by_r²SCAN+rVV10_at_250_C": {"equation": "BuSH → SBu* + H*, by S–H scission", "doubts": ["Some of these results are doubtful; see the notes after them."], "sort": "scission of its S–H bond", "lengths_at_its_top_Å": {"S–H, parting": 1.48}, "bader_charge_of_the_gas's_atoms_at_its_end_e": -0.29, "vibrations": "calculated", "log10_prefactor_per_second_at_250_C": 12.6, "notes_on_the_results": {"doubts": ["Its reaction energy is that of a lower form of the product, to which no way was calculated."]}}, "other_reactions": [{"equation": "BuSH → C₄H₉S* + H*, by C–H scission", "doubts": ["Some of these results are doubtful; see the notes after them."], "notes_on_the_results": {"doubts": ["Another proposed path, which might be lower, came to nothing in DFT.", "Its reaction energy is that of a lower form of the product, to which no way was calculated."]}}]}, "SiO₂": {"cell": "1.45 nm², 101 atoms before the gas, 1×1 k-points and 540 eV", "whole_molecule": {"held_by": "2 hydrogen bonds between its S and the face's H", "shortest_distances_Å": {"its S to the face's H": 2.17}, "bader_charge_of_the_bound_molecule_e": 0.09, "binding_energy_eV": {"r²SCAN+rVV10": -0.94, "rev-vdW-DF2": -0.9, "optB88-vdW": -1.14, "HSE06-D3(BJ)": -1.03, "ωB97M-V": -0.94, "spread": "0.24 eV (26%)"}, "vibrations": "calculated", "desorption": {"log10_prefactor_per_second_at_250_C": 17.4, "log10_rate_constant_per_second": {"r²SCAN+rVV10": [7.6, 9.5, 10.8], "rev-vdW-DF2": [8.1, 9.9, 11.1], "optB88-vdW": [5.2, 7.5, 9.1], "HSE06-D3(BJ)": [6.5, 8.6, 10.0], "ωB97M-V": [7.6, 9.5, 10.8], "spread": [2.9, 2.4, 2.0]}}}, "fastest_reaction_by_r²SCAN+rVV10_at_250_C": {"equation": "OH* + BuSH → SBu* + H₂O", "sort": "condensation of its S–H with the face's O–H group", "lengths_at_its_top_Å": {"S–H, parting": 1.68, "Si–O, parting": 1.74, "H–O, forming": 1.16, "Si–S, forming": 2.47}, "desorption_barrier_of_the_by_product_eV": {"r²SCAN+rVV10": 0.2, "rev-vdW-DF2": 0.06, "optB88-vdW": 0.13, "HSE06-D3(BJ)": 0.06, "ωB97M-V": 0.17, "spread": "0.14 eV (70%)"}, "vibrations": "calculated", "log10_prefactor_per_second_at_250_C": 11.9}, "other_reactions": [{"equation": "BuSH → SBu* + H*, by S–H scission, opening one of the face's Si–O bonds", "notes_on_the_results": {"doubts": ["At 250 °C its product mostly falls back.", "A path with a saddle 0.12 eV lower was passed over, for its poorer product or its other stages."]}}]}}, "inhibitor_layers": {"Rh(111)": {"form": "a layer of C₄H₉S from BuSH, held by S–Rh bonds (BuSH → C₄H₉S* + ½ H₂)", "molecules_in_the_cell": 7, "molecules_per_nm2": 7.0, "height_Å": 8.0, "bonds_to_the_face": {"S–Rh": {"for_each_molecule": 2.9, "mean_Å": 2.4}}, "share_of_the_face_hidden_from_above": 1.0, "widest_opening_from_above_Å": 0.1, "widest_opening_with_one_missing_Å": 2.2, "energy_of_adding_the_first_eV": {"r²SCAN+rVV10": -2.44, "rev-vdW-DF2": -2.2, "optB88-vdW": -2.16, "spread": "0.28 eV (11%)"}, "loss_by_heat": {"equation": "C₄H₉S* → C₄H₉* + S*", "doubts": ["Its top is the highest structure on the lowest way through all that DFT's search calculated, and may be no true saddle.", "Some of these results are doubtful; see the notes after them."], "vibrations": "estimated", "log10_rate_of_crossing_its_top_per_molecule_per_second": {"r²SCAN+rVV10": [-0.4, 2.1, 3.8], "rev-vdW-DF2": [-1.8, 1.0, 2.9], "optB88-vdW": [-1.3, 1.4, 3.2], "spread": [1.4, 0.9]}, "notes_on_the_results": {"doubts": ["An approximate top stands in for its transition state, so its rate is rough. By r²SCAN+rVV10 at 250 °C its product mostly falls back, so its rate of crossing is an upper limit on its decomposing by this path.", "In C₄H₉S* → C₄H₉* + S* nothing was followed to the gas. Its products were reached by no joined path, and may still lie far above their lowest places. So the molecule may decompose nearly as fast as it crosses that top.", "The layer is crowded, in that its weakest molecule gains 1.4 eV less than a lone one in r²SCAN+rVV10. Any one molecule's loss can relieve that, so a fast loss may only thin the layer."]}}}, "SiO₂": {"form": "a layer of C₄H₉S from BuSH, held by S–Si bonds, in place of some of the face's OH (BuSH + OH* → C₄H₉S* + H₂O)", "molecules_in_the_cell": 5, "molecules_per_nm2": 3.4, "height_Å": 3.5, "bonds_to_the_face": {"S–Si": {"for_each_molecule": 1.0, "mean_Å": 2.11}}, "share_of_the_face_hidden_from_above": 0.94, "widest_opening_from_above_Å": 1.6, "widest_opening_with_one_missing_Å": 2.4, "face's_protons_left_in_the_cell": {"O–H": 1}, "energy_of_adding_the_first_eV": {"r²SCAN+rVV10": 0.24, "rev-vdW-DF2": 0.19, "optB88-vdW": 0.06, "HSE06-D3(BJ)": 0.06, "ωB97M-V": 0.2, "spread": "0.18 eV (75%)"}, "notes_on_the_results": {"doubts": ["By r²SCAN+rVV10 this form wouldn't be taken up in 100 s at 100 Pa and then stay for a second, between 100 and 300 °C, so the layer may not form.", "At 200 °C, with the inhibitor at 100 Pa and what it gives off at 0.1 Pa, this layer's free energy is about 1.7 eV a cell above that of the clean face, by r²SCAN+rVV10 and a lone molecule's thermal terms. So it would fill only with more of the inhibitor, or less of that gas."]}}}, "precursor_on_a_full_layer": {"Rh(111)": {"note": "These take the layer as given, though r²SCAN+rVV10 doesn't show it to stay at 250 or 350 °C.", "cell": "0.99 nm², with 162 atoms in the slab and its layer, 2×2 k-points and a cutoff of 540 eV", "not_searched": ["The clean face's reaction Ru(tmm)(CO)₃ → Ru(tmm)(CO)₂* + CO* wasn't searched here."], "whole_molecule": {"held_by": "no bond or hydrogen bond, going by distances", "shortest_distances_Å": {"its H to an inhibitor's H": 2.3}, "height_of_its_Ru_above_the_undisturbed_layer's_highest_heavy_atom_Å": 4.1, "bader_charge_of_the_bound_molecule_e": -0.01, "binding_energy_eV": {"r²SCAN+rVV10": -0.35, "rev-vdW-DF2": -0.24, "optB88-vdW": -0.43, "spread": "0.19 eV (54%)"}, "vibrations": "estimated", "desorption": {"log10_rate_constant_per_second": {"r²SCAN+rVV10": ["at once", "at once", "at once"], "rev-vdW-DF2": ["at once", "at once", "at once"], "optB88-vdW": ["at once", "at once", "at once"]}}}}, "SiO₂": "It wasn't calculated, since this layer isn't shown to stay at any of these temperatures, by any of the methods."}, "precursor_on_a_layer_with_one_molecule_missing": {"Rh(111)": {"note": "These take the layer as given, though r²SCAN+rVV10 doesn't show it to stay at 250 or 350 °C.", "cell": "0.99 nm², with 148 atoms in the slab and its layer, 2×2 k-points and a cutoff of 540 eV", "not_searched": ["The clean face's reaction Ru(tmm)(CO)₃ → Ru(tmm)(CO)₂* + CO* wasn't searched here."], "whole_molecule": {"held_by": "no bond or hydrogen bond, going by distances", "shortest_distances_Å": {"its O to an inhibitor's H": 2.53}, "height_of_its_Ru_above_the_undisturbed_layer's_highest_heavy_atom_Å": 2.8, "bader_charge_of_the_bound_molecule_e": -0.01, "binding_energy_eV": {"r²SCAN+rVV10": -0.52, "rev-vdW-DF2": -0.46, "optB88-vdW": -0.7, "spread": "0.24 eV (46%)"}, "vibrations": "estimated", "desorption": {"log10_rate_constant_per_second": {"r²SCAN+rVV10": [12.6, "at once", "at once"], "rev-vdW-DF2": ["at once", "at once", "at once"], "optB88-vdW": [10.6, 11.9, 12.8]}}}, "notes_on_the_results": {"doubts": ["The search met a form of the layer that lies 0.25 eV below the one that it was given, and its energies count from that."]}}, "SiO₂": "It wasn't calculated, since this layer isn't shown to stay at any of these temperatures, by any of the methods."}, "comparison": {"about": "These are calculated steps on ideal slabs, and no forecast of whether or where a film grows, even where the methods agree. A rule that we built on such steps called 22 of 50 published cases of selective deposition rightly (44%), where always saying “no selectivity” gets 25. What follows comes from the same states as the rates above. The precursor's uptake is how often an empty site gains it for at least a second. Where the bound molecule stays that long, every collision is assumed to count, less any that a calculated saddle before that state turns back. Otherwise it's the collisions times the chance of its likeliest reaction that leaves its central atom there. It has a range where a product can fall back or carry that atom off, or where the whole molecule, if it ignored its neighbours, would fill most sites but leaves within a second, as the further step that uses that state up takes a second or no time. Where r²SCAN+rVV10 has a by-product leave within that second, its calculated exit is the further step, and gives no range. By our own criterion the inhibitor stays where a lone molecule takes the layer's form within 100 s at 100 Pa, and then can't return to the gas within a second. A form that loses an H to a metal, or an acidic one to a bare metallic nitride's N or a metal's adsorbed O (whose hop to the metal is assumed), stays instead unless it's over 0.2 eV uphill in free energy, with that H adsorbed or gone as H₂ at 0.1 Pa, and always where we lack the H's energy. The layer is then taken to be complete, unless heat removes one of its molecules, or takes one over the top of a scission on a metal (other than a β hydrogen's), within a second, which may only thin it, and the precursor then has no rate. Nor has it where a form that wouldn't last crosses such a top, or loses one of two fragments other than H, sooner than it returns to the gas. Otherwise, where no form stays the surface is taken to be clean, though a few molecules may still break there, and where only another form does, whose layer wasn't calculated, the precursor has no rate. A layer is full by our own cut-off on what a further molecule gains, and a missing molecule's site is as it was before the inhibitor came. Further bonds, cross-links and reactions of a molecule's leftover ligands are left out, and only a few sorts of loss were searched. A form that has given off a by-product is assumed not to return, though on a hydroxylated oxide it might, by taking a neighbouring OH's proton.", "the_inhibitor's_fate": {"Rh(111)": {"r²SCAN+rVV10": ["stays", "may decompose", "thins or decomposes"], "rev-vdW-DF2": ["stays", "may decompose", "may decompose"], "optB88-vdW": ["stays", "may decompose", "thins or decomposes"]}, "SiO₂": {"r²SCAN+rVV10": ["reacts too slowly to stay", "reacts too slowly to stay", "reacts too slowly to stay"], "rev-vdW-DF2": ["reacts too slowly to stay", "reacts too slowly to stay", "reacts too slowly to stay"], "optB88-vdW": ["reacts too slowly to stay", "reacts too slowly to stay", "reacts too slowly to stay"], "HSE06-D3(BJ)": ["reacts too slowly to stay", "reacts too slowly to stay", "reacts too slowly to stay"], "ωB97M-V": ["reacts too slowly to stay", "reacts too slowly to stay", "reacts too slowly to stay"]}}, "log10_of_the_precursor's_uptake_on_Rh(111)_over_that_on_SiO₂": {"without the inhibitor": {"r²SCAN+rVV10": [7.6, 8.0, "7.0 to 9.6"], "rev-vdW-DF2": [8.5, "7.9 to 9.6", "7.5 to 11.0"], "optB88-vdW": [4.5, "4.7 to 6.4", "4.8 to 8.3"], "spread": [4.0, 3.3, 2.7]}}, "at_250_C": {"without the inhibitor": "By r²SCAN+rVV10, on Rh(111) the precursor binds by 3.4 eV and stays, and is assumed to be taken up at every collision, which is an upper limit, as any barrier on its way in is left out. On SiO₂ the precursor is taken up by reacting (O–H* + Ru(tmm)(CO)₃ → O–Ru(CO)₃(tmm·H)*), at about 10^-4 s⁻¹. Its calculated uptake is at least tenfold faster on Rh(111) by all 3 methods."}}, "run_times": {"about": "Measured hours of all the calculations that this pair draws on, most of which other records share. A card is a GPU.", "programs": ["dft", "dft", "PET-MAD-S 1.6.0", "simple-dftd3 1.7"], "r²SCAN+rVV10": {"core_hours": 2388.9}, "rev-vdW-DF2": {"core_hours": 137.76}, "optB88-vdW": {"core_hours": 132.89}, "HSE06-D3(BJ)": {"core_hours": 1.42, "card_hours": 0.14}, "ωB97M-V": {"core_hours": 5.22, "card_hours": 0.27}, "searches, and other runs": {"core_hours": 530.46, "card_hours": 0.22}}}